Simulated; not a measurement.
{"formula": "OsTe2", "space_group": "Pa-3", "property": "relaxed structure and ground state", "method": {"name": "BEEF-vdW", "program": "VASP 6.6.1", "in_general": "The crystal is relaxed with density functional theory in VASP, a plane-wave PAW code, using BEEF-vdW, a nonlocal van der Waals functional that was trained on molecules, solids and surfaces, with spin. DFT starts from a learned potential's guess (PET-MAD or PET-OMat) where that lies near the starting structure, and from the starting structure too where the guess goes far. A few collinear magnetic orders are tried wherever a moment survives, and the relaxation keeps the starting symmetry unless such an order lowers it. All this is at 0 K, for perfectly ordered crystals, without zero-point energy, spin–orbit coupling or a Hubbard U. VASP gives the energies, forces and stresses, and our own optimiser moves the atoms and the cell, with the stress corrected for the finite cutoff."}, "values": {"volume_Å3_per_atom": 22.9, "density_g_per_cm3": 10.77, "formation_energy_eV_per_atom": -0.009, "band_gap_eV": 0.0, "magnetic_order": "none"}, "structure": {"cell": {"a": 6.501}, "sites": [["Os", "4a", 0, 0, 0], ["Te", "8c", 0.3723, 0.3723, 0.3723]], "relaxed_in": "BEEF-vdW", "starting_structure": "a measured one from the Crystallography Open Database", "before_relaxation": {"space_group": "Pa-3", "cell": {"a": 6.397}, "sites": [["Os", "4a", 0, 0, 0], ["Te", "8c", 0.3729, 0.3729, 0.3729]]}}, "measured": ["Measured at an unlisted temperature: a = 6.397 Å (Stingl et al., Zeitschrift für Kristallographie 202, 163, 1992; COD 8104490). The relaxed volume is 5.0% larger. In the measured cell, the relaxed fractional coordinates put every atom within 0.01 Å of its measured place."], "notes_on_the_results": {"notes": ["Relaxed OsTe₂: space group Pa-3, 12 atoms in the primitive cell, 22.90 Å³ per atom, 10.77 g/cm³", "Neighbours: Os has 6 Te at 2.69 Å [OsTe₆ octahedron, angles 85 to 95°]. Te has 3 Os at 2.69 Å and 1 Te at 2.88 Å.", "Formation energy: −0.009 eV per atom, from hcp Os (space group P6_3/mmc) and trigonal Te (space group P3_121).", "Magnetism: no moments. No lower state came from starting with parallel spins.", "Band gap (BEEF-vdW): none, as the valence and conduction bands overlap, by at least 0.06 eV. The density of states at the Fermi level, averaged over about 0.1 eV, is 0.03 per eV per atom."]}, "run_times": {"this_calculation": ["VASP, BEEF-vdW single point, 4 runs (12 atoms): from 37 s (5×5×5 k-mesh, light settings) to 85 s (5×5×5 k-mesh, spin-polarised, light settings) on 16 vCPUs (AMD EPYC), summing to 4.2 min.", "The learned potential PET-OMat, finite-difference Hessian to precondition DFT's relaxation (12 atoms): 6 s on 4 vCPUs (AMD EPYC).", "VASP, BEEF-vdW relaxation (12 atoms, 5×5×5 k-mesh, 3 steps): 3.2 min on 16 vCPUs (AMD EPYC).", "VASP, BEEF-vdW single point with band energies (12 atoms, 250 k-points, bands at 135 k-points): 4.6 min on 16 vCPUs (AMD EPYC).", "Together these used 3.2 vCPU-hours."]}}